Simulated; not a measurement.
{"formula": "LaCo2Ge", "space_group": "P6_3/mmc", "property": "electric field gradients and quadrupole couplings", "method": {"name": "r²SCAN", "program": "dft", "known_error": "In our tests on 74 crystals, none a known magnet or with a U, 83 quadrupole couplings lay typically 10% from the measured ones, but small ones can be far off, and in four salts with nearly degenerate d orbitals Fe's Mössbauer splittings were mostly 1.6 to 3 times too large."}, "notes": ["The gradients are for atoms at rest. Vzz is the tensor's principal value of largest size. A coupling is the size of eQVzz/h, for the isotope's tabulated quadrupole moment Q (Stone, IAEA, INDC(NDS)-0833, 2021).", "The gradients are those of the magnetic state, whose order, uneven filling of the orbitals or slight distortion can give a site a gradient or an asymmetry that the structure's symmetry forbids. Where it makes a site's atoms differ, the largest is given. An NQR line leaves out the hyperfine field of that order, which would split it.", "The remaining notes are on the crystal's structure and ground state.", "r²SCAN puts the magnetic metals Cr, Fe and Co too low in energy beside many of their compounds, so one that has been made can seem unstable, most of all where that element is among its competing phases.", "r²SCAN can give a metal moments that are too large, or that the real one lacks, and can choose the wrong order."], "caution": "Some of these results are doubtful; see the notes after them.", "structure": {"cell": {"a": 4.158, "c": 10.257}, "sites": [["La", "2c", "1/3", "2/3", 0.25], ["Co", "4f", "1/3", "2/3", 0.5206], ["Ge", "2a", 0, 0, 0]], "relaxed_in": "r²SCAN", "starting_structure": "a calculated one from the Alexandria database"}, "values": {"sites": {"La": {"Vzz_1e21_V_per_m2": -14.6, "asymmetry": 0.0, "isotope": "139La", "quadrupole_coupling_size_MHz": 72.7, "highest_NQR_line_MHz": 15.6}, "Co": {"Vzz_1e21_V_per_m2": 6.45, "asymmetry": 0.0, "Vzz_axis": "along c", "isotope": "59Co", "quadrupole_coupling_size_MHz": 65.5, "highest_NQR_line_MHz": 14.0}, "Ge": {"Vzz_1e21_V_per_m2": 9.52, "asymmetry": 0.0, "isotope": "73Ge", "quadrupole_coupling_size_MHz": 45.1, "highest_NQR_line_MHz": 7.52}}}, "ground_state": {"method": "r²SCAN", "program": "dft", "energy_above_hull_meV_per_atom": 193, "magnetic_order": "ferromagnetic"}, "notes_on_the_results": {"notes": ["By Löwdin's projections, Co's d orbitals hold 7.83 electrons, and dxy + dx²−y² − (dxz + dyz)/2 − dz² is −0.10, with z along the axis of Vzz. These counts move charge from anions to cations, so they compare only between sites with like neighbours, and to about 0.03 electron. A positive imbalance makes Vzz more positive, but uneven p orbitals, which aren't counted, often outweigh it.", "At La and Ge, a coarser mesh of k-points may change the gradient by up to a quarter, or by 0.04 × 10²¹ V/m² where it is small."]}, "run_times": {"this_property": ["r²SCAN single point with electric field gradients, 2 runs (8 atoms, spin-polarised): 36 s (1,575 k-points) and 58 s (3,200 k-points) on 16 vCPUs (Intel Xeon).", "r²SCAN single point (8 atoms, 720 k-points, spin-polarised): 1.7 min on 4 vCPUs (Intel Xeon).", "Together these used 32 vCPU-minutes."]}}